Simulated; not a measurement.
{"formula": "AgBiF4", "space_group": "P4/mmm", "property": "point defect", "of": {"defect": "F vacancy"}, "method": {"name": "DD-RSH-CAM supercell at one k-point, with the atoms held where r²SCAN left them after a search in PBEsol, and corrected for its size", "program": "VASP 6.6.1, with our DFT code for the band gap and the permittivities, and pydefect 0.10.1 for the correction", "known_error": "Seven anion vacancies' levels were 0.2 eV from measured ones on average."}, "notes": ["Charges from +1 to −1 were calculated, in a supercell of 48 atoms whose images lie 9.8 Å apart. There, at one mean-value k-point, away from Γ, VASP relaxed seven defect structures with PBEsol, and then, with r²SCAN, the best at each charge that the defect held. A relaxation stops, often at its first step in the second functional, once it is predicted to gain under 4 meV more in the first or 8 meV in the second, and that gain is counted. One that runs out of steps may have up to 50 meV left. The size correction (after Kumagai and Oba) uses a static permittivity of 9 to 75 by axis.", "In our tests on seven alkali halides, DD-RSH-CAM's gap was within 0.45 eV of the measured one in five, and 0.8 and 1.3 eV too wide in the two fluorides. So this gap may be too wide, and levels may lie nearer one edge or both than is given.", "The remaining notes are on the crystal's structure and ground state.", "r²SCAN puts Cu's and Ag's filled d levels too high, so such a compound's gap is typically 1 to 2 eV too narrow, and can close.", "With spin–orbit coupling a gap in r²SCAN is usually too narrow, so it needn't be nearer the real one than the gap without."], "structure": {"cell": {"a": 3.957, "c": 5.816}, "sites": [["Ag", "1a", 0, 0, 0], ["Bi", "1d", 0.5, 0.5, 0.5], ["F", "4i", 0, 0.5, 0.2734]], "relaxed_in": "r²SCAN", "starting_structure": "a calculated one, made by putting other elements into a structure from the Materials Project or the Crystallography Open Database and relaxing it with the learned potential PET-OMat"}, "values": {"host_band_gap_eV": 6.1, "stable_charges": [1, -1], "transition_levels": [{"charges": "+1/-1", "above_valence_band_eV": 5.12, "below_conduction_band_eV": 0.98}]}, "ground_state": {"method": "r²SCAN", "program": "our DFT code", "energy_above_hull_meV_per_atom": 19, "magnetic_order": "none"}, "notes_on_the_results": {"notes": ["VASP then ran DD-RSH-CAM on three of the defect's structures and on the perfect cell, with the atoms held. Those are the states that were stable in r²SCAN or might become so, and the hybrid hasn't tested any other charge. The valence-band top is the perfect cell's highest level, moved by r²SCAN's step from its k-point to the true top, and the gap of 6.1 eV is DD-RSH-CAM's by our DFT code. These values leave out spin–orbit coupling, which narrows the ground state's gap by 0.49 eV. DD-RSH-CAM's share of exact exchange falls from 100% at short range to 32% at long range, which is the inverse of the crystal's electronic permittivity, and is half way between at 0.3 Å.", "As the Fermi level rises through the gap, the defect's charge goes from +1 to −1. (+1/−1) lies 5.12 eV above the valence-band top and 0.98 eV below the conduction-band bottom. It takes more than one electron at once (negative U), and there the charge 0 lies 0.43 eV higher.", "Counting from the valence-band top, the study from r²SCAN's energies, in HSE06's gap of 3.8 eV, has (+1/−1) at 2.95 eV. That puts (+1/−1) 0.85 eV below HSE06's conduction-band bottom.", "At a charge of +1, its 2 nearest Bi (at first 2.38 Å away) move about 0.2 Å outwards, its 2 nearest Ag (at first 2.54 Å away) move about 0.1 Å outwards, and its 5 nearest F (at first 2.64 to 2.80 Å away) move by 0.2 to 0.4 Å inwards. At a charge of −1, its 2 nearest Bi (at first 2.38 Å away) move about 0.1 Å inwards, its 2 nearest Ag (at first 2.54 Å away) move about 0.9 Å inwards, and its 5 nearest F (at first 2.64 to 2.80 Å away) move by up to 0.2 Å outwards and 0.1 Å inwards."]}, "run_times": {"this_property": ["Our DFT code, r²SCAN DFPT permittivity and Born charges with their ground state (6 atoms, 150 k-points, further k-points of its own for the field's response): 25 s on 4 vCPUs (AMD EPYC).", "Our DFT code, RPA@r²SCAN dielectric matrix at one q-point with its ground state (6 atoms, 4 k-points, 818 empty bands, 150 eV screening cutoff): 14 s on 4 vCPUs (Intel Xeon).", "Our DFT code, DD-RSH-CAM single point (6 atoms, 108 k-points): 21 s on 16 vCPUs (Intel Xeon).", "Our DFT code, DD-RSH-CAM's screened stand-in single point with band energies (6 atoms, 108 k-points, bands at 2 k-points): 31 s on 16 vCPUs (Intel Xeon).", "Our DFT code, r²SCAN single point, 2 runs (6 atoms): 4 s (96 k-points) and 6 s (392 k-points) on 4 vCPUs (AMD EPYC).", "Our DFT code, HSE06 single point with band energies (6 atoms, 108 k-points, bands at 2 k-points): 16 s on 16 vCPUs (Intel Xeon).", "Our DFT code, r²SCAN single point with band energies (6 atoms, 216 k-points, bands at 4 k-points): 4 s on 4 vCPUs (AMD EPYC).", "Our DFT code, r²SCAN DFPT Γ-point phonons, permittivity and Born charges with their ground state (6 atoms, 150 k-points, further k-points of its own for the field's response): 51 s on 4 vCPUs (Intel Xeon).", "pydefect, finite-size charge corrections, 8 runs: 2 to 3 s each on 4 vCPUs, summing to 18 s.", "Its runs, timed or not, include those on the perfect crystal, and the semilocal search for the defect's structures."]}}